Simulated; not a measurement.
{"formula": "NiPd6Zn", "space_group": "P4/mmm", "property": "relaxed structure and formation energy", "method": {"name": "r²SCAN", "program": "dft", "known_error": "On magnetic metals in our tests, it missed measured formation enthalpies by 0.08 eV per atom and volumes by 2% on average. Its competing phases and elements may have used any of our builds. Put on one zero, their energies agreed within 0.13 meV per atom in nine of ten, but about one magnetic run in fifty ended in another state."}, "notes": ["A learned potential took the relaxation's first steps, and DFT finished it. No distortion of lower symmetry was looked for, except any that an order of spins or orbitals brings, so the crystal may be unstable against one.", "The hull is built from a list of measured and predicted phases of these elements, in the same method. Most of those were relaxed by a learned potential and then loosely by DFT, which in a few left the potential's cell as it was.", "In our tests the cohesive energies of 22 transition metals missed by 0.4 eV per atom on average, and a compound carries its elements' errors in proportion.", "The states at the Fermi level are averaged over about 0.1 eV.", "A label such as Pd1 counts that element's sites, in the structure's order.", "The formation energy is relative to ferromagnetic fcc Ni, fcc Pd (ferromagnetic in r²SCAN, unlike the real metal; the moments lower that metal by about 10 meV per Pd atom) and hcp Zn.", "Our list of phases has no other structure of this formula, so none was compared.", "r²SCAN can give a metal moments that are too large, or that the real one lacks, and can choose the wrong order."], "caution": "Some of these results are doubtful; see the notes after them.", "structure": {"cell": {"a": 3.858, "c": 7.688}, "sites": [["Ni", "1a", 0, 0, 0], ["Pd", "1c", 0.5, 0.5, 0], ["Pd", "1d", 0.5, 0.5, 0.5], ["Pd", "4i", 0, 0.5, 0.2469], ["Zn", "1b", 0, 0, 0.5]], "relaxed_in": "r²SCAN", "before_relaxation": {"source": "a calculated one from the Alexandria database", "space_group": "P4/mmm", "cell": {"a": 3.894, "c": 7.78}, "sites": [["Ni", "1a", 0, 0, 0], ["Pd", "1c", 0.5, 0.5, 0], ["Pd", "1d", 0.5, 0.5, 0.5], ["Pd", "4i", 0, 0.5, 0.2466], ["Zn", "1b", 0, 0, 0.5]]}}, "values": {"formation_energy_eV_per_atom": -0.154, "energy_above_hull_meV_per_atom": 39, "cohesive_energy_eV_per_atom": 3.99, "band_gap_eV": 0.0, "states_at_fermi_level_per_eV_per_atom": 0.92, "unenhanced_sommerfeld_coefficient_mJ_per_K2_per_mol_of_atoms": 2.17, "density_g_per_cm3": 11.07, "volume_Å3_per_atom": 14.3, "magnetic_order": "ferromagnetic", "kind_of_order_is_decided_in_this_method": true, "net_moment_μB_per_formula_unit": 2.15, "dimensions_of_bonding": 3, "is_polar": false, "nearest_neighbours_Å": {"Ni–Pd": 2.71, "Pd–Pd": 2.71, "Pd–Zn": 2.73}, "neighbours": {"Ni": "12 Pd (8 at 2.71 and 4 at 2.73 Å) [cuboctahedron]", "Pd1": "8 Pd at 2.71 Å and 4 Ni at 2.73 Å [cuboctahedron]", "Pd2": "4 Zn at 2.73 Å and 8 Pd at 2.74 Å [cuboctahedron]", "Pd3": "2 Ni at 2.71 Å, 8 Pd (2 at 2.71, 4 at 2.73 and 2 at 2.74 Å) and 2 Zn at 2.74 Å [cuboctahedron]", "Zn": "12 Pd (4 at 2.73 and 8 at 2.74 Å) [cuboctahedron]"}, "shortest_distances_of_other_pairs_Å": {"Ni–Zn": 3.84, "Ni–Ni": 3.86, "Zn–Zn": 3.86}, "lowest_mixture_of_other_formulas": [{"formula": "NiPd3", "space_group": "P4/mmm", "share_of_atoms": 0.5, "formation_energy_eV_per_atom": -0.023, "structure_is_by_analogy": true}, {"formula": "Pd2Zn", "space_group": "Pnma", "share_of_atoms": 0.312, "formation_energy_eV_per_atom": -0.48, "structure_is_from": "the Materials Project"}, {"formula": "Pd8Zn", "space_group": "I4/mmm", "share_of_atoms": 0.188, "formation_energy_eV_per_atom": -0.166, "structure_is_from": "OQMD"}], "energy_above_that_mixture_meV_per_atom": 39}, "notes_on_the_results": {"notes": ["In its magnetic order, a distortion shifts atoms by up to 0.02 Å, which is averaged out in the structure that is given.", "The search for the ground state has two passes, and its times and messages cover both. That descent is used where it ends clearly lower. The competing phases had no such descent, so a magnetic one may have a lower state too, which would raise the crystal against it.", "The filling of the orbitals can lower the symmetry, and so split sites and k-points that would be equivalent. The space group, polarity and names of k-points here are those of the structure with any slight distortion averaged out. To within 0.01 Å, the relaxed atoms themselves have the space group P2/m."]}, "run_times": {"relaxation_and_ground_state": ["The learned potential PET-OMat, first guess at the structure, which DFT may not use (8 atoms): 10 s on 4 vCPUs (AMD EPYC).", "r²SCAN single point, 9 runs (spin-polarised): from 22 s (8 atoms, 72 k-points) to 1.7 min (8 atoms, 800 k-points) on 4 vCPUs, summing to 6.8 min.", "r²SCAN single point, 5 runs (spin-polarised): from 26 s (16 atoms, 400 k-points) to 13 min (16 atoms, 405 k-points) on 16 vCPUs, summing to 19 min.", "r²SCAN single point (16 atoms, 400 k-points, spin-polarised): 5.9 min on 32 vCPUs (AMD EPYC).", "r²SCAN relaxation, 6 runs (spin-polarised): from 49 s (16 atoms, 245 k-points, 4 steps) to 19 min (16 atoms, 405 k-points, 5 steps) on 16 vCPUs, summing to 40 min.", "r²SCAN relaxation (16 atoms, 400 k-points, spin-polarised, 5 steps): 8.4 min on 32 vCPUs (AMD EPYC).", "r²SCAN relaxation (8 atoms, 384 k-points, spin-polarised, 6 steps): 3.8 min on 4 vCPUs (Intel Xeon).", "r²SCAN single point, 2 runs (light settings): 13 s (8 atoms, 384 k-points) and 42 s (16 atoms, 200 k-points, spin-polarised) on 4 vCPUs.", "r²SCAN single point, 3 runs (16 atoms, spin-polarised): from 23 s (250 k-points, light settings) to 65 s (400 k-points) on 16 vCPUs (AMD EPYC), summing to 1.9 min.", "r²SCAN relaxation (16 atoms, 160 k-points, spin-polarised, 5 steps): 40 s on 16 vCPUs (AMD EPYC).", "r²SCAN search for the lowest filling of the orbitals, 2 runs (spin-polarised): 41 s (8 atoms, 72 k-points) and 4.1 min (16 atoms, 405 k-points) on 4 vCPUs (Intel Xeon).", "r²SCAN relaxation, 4 runs (8 atoms, spin-polarised): from 96 s (320 k-points, 6 steps) to 4.2 min (800 k-points, 6 steps) on 4 vCPUs (Intel Xeon), summing to 11 min.", "r²SCAN relaxation, 4 runs (spin-polarised): from 1.7 min (16 atoms, 405 k-points, 5 steps) to 4.1 min (32 atoms, 200 k-points, 4 steps) on 16 vCPUs (Intel Xeon), summing to 11 min.", "r²SCAN single point, 12 runs (light settings): from 33 s (8 atoms, 384 k-points) to 3.6 min (32 atoms, 98 k-points, spin-polarised) on 4 vCPUs (Intel Xeon), summing to 20 min.", "r²SCAN single point with band energies (8 atoms, 784 k-points, bands at 516 k-points, spin-polarised): 4.0 min on 4 vCPUs (Intel Xeon).", "Together these used 30 vCPU-hours."]}}